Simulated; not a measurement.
{"formula": "Sr2Cu2US5", "space_group": "C2/m", "property": "electric field gradients and quadrupole couplings", "method": {"name": "r²SCAN", "program": "dft", "known_error": "In our tests on 74 crystals, none a known magnet or with a U, 83 quadrupole couplings lay typically 10% from the measured ones, but small ones can be far off, and in four salts with nearly degenerate d orbitals Fe's Mössbauer splittings were mostly 1.6 to 3 times too large."}, "notes": ["The gradients are for atoms at rest. Vzz is the tensor's principal value of largest size. A coupling is the size of eQVzz/h, for the isotope's tabulated quadrupole moment Q (Stone, IAEA, INDC(NDS)-0833, 2021). A site's number counts its element's sites in the structure's order.", "Spin–orbit coupling is left out, which can move the gradients at and beside U. In our tests it moved some heavy elements' by next to nothing, and Bi's in Bi₂Se₃ by over half.", "The gradients are those of the magnetic state, whose order, uneven filling of the orbitals or slight distortion can give a site a gradient or an asymmetry that the structure's symmetry forbids. Where it makes a site's atoms differ, the largest is given. An NQR line leaves out the hyperfine field of that order, which would split it.", "The remaining notes are on the crystal's structure and ground state.", "A partly filled 5f shell has several states in r²SCAN, and a calculation can end in one that is up to 0.1 eV per atom above the lowest, with another gap and another ranking of the magnetic orders.", "The ground state's moments on uranium are the spins alone, without the orbital moments that spin–orbit coupling brings. The real moments on uranium, and their order, may be quite different, or they may vanish.", "r²SCAN puts the filled 5f levels of uranium too high and the empty ones too low, so the real gap may be much wider than r²SCAN's.", "The ground state's two gaps alone don't show whether spin–orbit coupling has inverted the bands.", "With spin–orbit coupling a gap in r²SCAN is usually too narrow, unless the bands are inverted, so it needn't be nearer the real one than the gap without.", "r²SCAN can choose the wrong magnetic order, or give one to a crystal that really has none."], "caution": "Some of these results are doubtful; see the notes after them.", "values": {"sites": {"Sr": {"Vzz_1e21_V_per_m2": 4.0, "asymmetry": 0.12, "isotope": "87Sr", "quadrupole_coupling_size_MHz": 29.5, "highest_NQR_line_MHz": 4.91}, "Cu": {"Vzz_1e21_V_per_m2": 2.23, "asymmetry": 0.42, "Vzz_axis": "towards a neighbouring S", "isotope": "63Cu", "quadrupole_coupling_size_MHz": 11.8, "highest_NQR_line_MHz": 6.09}, "U": {"Vzz_1e21_V_per_m2": null}, "S1": {"Vzz_1e21_V_per_m2": 7.04, "asymmetry": 0.2, "isotope": "33S", "quadrupole_coupling_size_MHz": 11.8, "highest_NQR_line_MHz": 5.95}, "S2": {"Vzz_1e21_V_per_m2": 5.07, "asymmetry": 0.86, "isotope": "33S", "quadrupole_coupling_size_MHz": 8.51, "highest_NQR_line_MHz": 4.75}, "S3": {"Vzz_1e21_V_per_m2": 4.08, "asymmetry": 0.04, "isotope": "33S", "quadrupole_coupling_size_MHz": 6.85, "highest_NQR_line_MHz": 3.43}}}, "structure": {"cell": {"a": 13.061, "b": 3.981, "c": 9.323, "beta": 116.04}, "sites": [["Sr", "4i", 0.1712, 0, 0.6996], ["Cu", "4i", 0.4408, 0, 0.6991], ["U", "2a", 0, 0, 0], ["S", "2d", 0, 0.5, 0.5], ["S", "4i", 0.1551, 0, 0.3065], ["S", "4i", 0.3842, 0, 0.0729]], "relaxed_in": "r²SCAN", "starting_structure": "a calculated one from the Materials Project"}, "ground_state": {"method": "r²SCAN", "program": "dft", "energy_above_hull_meV_per_atom": 0, "magnetic_order": "ferromagnetic", "kind_of_order_is_decided_in_this_method": false}, "notes_on_the_results": {"notes": ["In 10²¹ V/m², Vzz comes out as +9.5 (asymmetry 0.63) at U. That isn't given as a value, since the f shell may be partly filled, and this calculation can't be relied on for which of its orbitals are filled.", "By Löwdin's projections, Cu's d orbitals hold 9.75 electrons, and dxy + dx²−y² − (dxz + dyz)/2 − dz² is +0.02, with z along the axis of Vzz. These counts move charge from anions to cations, so they compare only between sites with like neighbours, and to about 0.03 electron. A positive imbalance makes Vzz more positive, but uneven p orbitals, which aren't counted, often outweigh it.", "Where the asymmetry is near 1, Vzz's sign and axis say little.", "The remaining notes are on the crystal's structure and ground state.", "The magnetic order is undecided, since the lowest states are too close to rank with confidence."]}, "run_times": {"this_property": ["r²SCAN single point with electric field gradients (10 atoms, 216 k-points, spin-polarised): 43 s on 16 vCPUs (AMD EPYC).", "r²SCAN single point (10 atoms, 216 k-points, spin-polarised): 54 s on 16 vCPUs (AMD EPYC).", "Together these used 26 vCPU-minutes."]}}